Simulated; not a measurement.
{"formula": "Rb2Ce3S6", "space_group": "C2/m", "property": "relaxed structure and formation energy", "method": {"name": "r²SCAN+rVV10", "program": "dft", "known_error": "On compounds with a large volume per atom in our tests, it missed measured formation enthalpies by 0.06 eV per atom and volumes by 1.7% on average. Its competing phases and elements may have used any of our builds. Put on one zero, their energies agreed within 0.13 meV per atom in nine of ten, but about one magnetic run in fifty ended in another state."}, "notes": ["A learned potential took the relaxation's first steps, and DFT finished it. No distortion of lower symmetry was looked for, except any that an order of spins or orbitals brings, so the crystal may be unstable against one.", "The hull is built from a list of measured and predicted phases of these elements, in the same method. Most of those were relaxed by a learned potential and then loosely by DFT, which in a few left the potential's cell as it was.", "The states at the Fermi level are averaged over about 0.1 eV.", "A label such as Ce1 counts that element's sites, in the structure's order.", "The formation energy is relative to bcc Rb, fcc Ce and orthorhombic S₈.", "Our list of phases has no other structure of this formula, so none was compared.", "r²SCAN leaves the 4f electron of trivalent Ce at the Fermi level, which can make an insulator a metal. A partly filled 4f shell has several states in r²SCAN, and a calculation can end in one that is up to 0.1 eV per atom above the lowest.", "r²SCAN+rVV10 can give a metal moments that are too large, or that the real one lacks, and can choose the wrong order.", "The moment on Ce is the spin alone, without the orbital moment, which opposes the spin and is usually larger."], "caution": "Some of these results are doubtful; see the notes after them.", "structure": {"cell": {"a": 7.211, "b": 12.484, "c": 8.042, "beta": 107.3}, "sites": [["Rb", "4g", 0, 0.1672, 0], ["Ce", "2c", 0, 0, 0.5], ["Ce", "4h", 0, 0.3343, 0.5], ["S", "4i", 0.267, 0, 0.309], ["S", "8j", 0.2283, 0.1681, 0.6901]], "relaxed_in": "r²SCAN+rVV10", "before_relaxation": {"source": "a calculated one from the Alexandria database", "space_group": "C2/m", "cell": {"a": 7.25, "b": 12.554, "c": 8.149, "beta": 107.21}, "sites": [["Rb", "4g", 0, 0.1669, 0], ["Ce", "2c", 0, 0, 0.5], ["Ce", "4h", 0, 0.3342, 0.5], ["S", "4i", 0.2678, 0, 0.3131], ["S", "8j", 0.227, 0.1684, 0.6863]]}}, "values": {"formation_energy_eV_per_atom": -2.1, "energy_above_hull_meV_per_atom": 21, "cohesive_energy_eV_per_atom": 5.11, "band_gap_eV": 0.0, "states_at_fermi_level_per_eV_per_atom": 1.26, "unenhanced_sommerfeld_coefficient_mJ_per_K2_per_mol_of_atoms": 2.96, "density_g_per_cm3": 3.76, "volume_Å3_per_atom": 31.42, "magnetic_order": "ferromagnetic", "kind_of_order_is_decided_in_this_method": false, "net_moment_μB_per_formula_unit": 2.0, "dimensions_of_bonding": 3, "is_polar": false, "nearest_neighbours_Å": {"Ce–S": 2.8, "Rb–S": 3.37}, "neighbours": {"Rb": "6 S at 3.37 Å [RbS₆ octahedron, angles 76 to 105°]", "Ce1": "6 S (2 at 2.80 and 4 at 2.82 Å) [CeS₆ octahedron, angles 84 to 96°]", "Ce2": "6 S (2 at 2.80 and 4 at 2.82 Å) [CeS₆ octahedron, angles 84 to 96°]", "S1": "3 Ce (1 at 2.80 and 2 at 2.82 Å) and 2 Rb at 3.37 Å", "S2": "3 Ce (1 at 2.80 and 2 at 2.82 Å) and 2 Rb at 3.37 Å"}, "lowest_mixture_of_other_formulas": [{"formula": "RbCeS2", "space_group": "R-3m", "share_of_atoms": 0.675, "formation_energy_eV_per_atom": -2.128, "structure_is_from": "the Materials Project"}, {"formula": "Ce3S5", "space_group": "Pnma", "share_of_atoms": 0.208, "formation_energy_eV_per_atom": -2.321, "structure_is_by_analogy": true}, {"formula": "RbCe2S6", "space_group": "Immm", "share_of_atoms": 0.117, "formation_energy_eV_per_atom": -1.725, "structure_is_by_analogy": true}], "energy_above_that_mixture_meV_per_atom": 21}, "notes_on_the_results": {"notes": ["Through its 6 S, each Ce shares edges with 6 Ce. That count leaves out Rb.", "The relaxed crystal is itself among the listed phases, one from Alexandria.", "The magnetic order is undecided, since the lowest states are too close to rank with confidence."]}, "run_times": {"relaxation_and_ground_state": ["The learned potential PET-MAD, first guess at the structure, which DFT may not use (11 atoms): 10 s on 4 vCPUs (Intel Xeon).", "r²SCAN+rVV10 single point (11 atoms, 30 k-points, spin-polarised): 25 s on 4 vCPUs (Intel Xeon).", "r²SCAN+rVV10 single point, 24 runs: from 8 s (11 atoms, 160 k-points, spin-polarised, light settings) to 74 s (22 atoms, 144 k-points, spin-polarised) on 16 vCPUs, summing to 14 min.", "r²SCAN+rVV10 relaxation (11 atoms, 5×5×5 k-mesh, spin-polarised, 4 steps): 39 s on 16 vCPUs (Intel Xeon).", "r²SCAN+rVV10 single point with band energies, 3 runs (11 atoms, 288 k-points, spin-polarised): from 24 s (bands at 215 k-points) to 52 s (bands at 51 k-points) on 16 vCPUs, summing to 2.0 min.", "Together these used 4.4 vCPU-hours."]}}